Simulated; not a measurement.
{"formula": "Ca4CrN4", "space_group": "Pnma", "property": "refractive index and optical absorption", "method": {"name": "r²SCAN by independent particles, moved to HSE06's gap, without excitons, local fields, phonons or spin–orbit coupling", "program": "dft", "known_error": "In our tests on 54 crystals with direct gaps over 1.2 eV, it missed the refractive index measured below the gap by 3% on average, while Abbe numbers were about a quarter too high, and absorption near the edge was often only half the measured."}, "notes": ["The onsets share the error of HSE06's gap. In our tests on eight compounds of Cr, Fe, Co or Ni without moments, HSE06's gap was always wider than the measured one, by 0.5 to 2.3 eV, about as much as it lay above plain r²SCAN's.", "The remaining notes are on the crystal's structure and ground state.", "The gap in r²SCAN is typically 20 to 30% too narrow, by our tests."], "structure": {"cell": {"a": 11.094, "b": 4.902, "c": 10.912}, "sites": [["Ca", "4c", 0.0582, 0.25, 0.1122], ["Ca", "4c", 0.2266, 0.25, 0.4758], ["Ca", "4c", 0.3716, 0.25, 0.159], ["Ca", "4c", 0.4076, 0.25, 0.815], ["Cr", "4c", 0.1321, 0.25, 0.8516], ["N", "4c", 0.076, 0.25, 0.33], ["N", "4c", 0.1664, 0.25, 0.6986], ["N", "4c", 0.2375, 0.25, 0.9701], ["N", "4c", 0.4861, 0.25, 0.6059]], "relaxed_in": "r²SCAN", "starting_structure": "a calculated one from the Materials Project"}, "values": {"refractive_index_at_long_wavelengths": 2.36, "electronic_permittivity": 5.57, "refractive_index_at_589_nm": 2.57, "refractive_index_at_589_nm_by_polarisation": {"along a": 2.52, "along b": 2.64, "along c": 2.54}, "birefringence_at_long_wavelengths": 0.024, "birefringence_at_589_nm": 0.118, "abbe_number": null, "onset_of_direct_absorption_at_1_per_μm_eV": 2.6, "onset_above_band_gap_eV": 0.19, "onset_of_direct_absorption_at_10_per_μm_eV": 3.22, "direct_absorption_at_589_nm_per_μm": 0, "efficiency_of_an_ideal_solar_cell_0.5_μm_thick_by_direct_absorption_percent": 10.6}, "ground_state": {"method": "r²SCAN", "program": "dft", "energy_above_hull_meV_per_atom": 48, "magnetic_order": "none"}, "notes_on_the_results": {"notes": ["Every transition is moved up by 1.00 eV, which makes the least direct gap 2.43 eV, as in HSE06. That is also its band gap, to within 0.02 eV.", "The transition across r²SCAN's least direct gap, at Γ, is weak: its Kane energy 2|p|²/m is 0.01 eV, as a mean over polarisations (0.00 along a, 0.00 along b and 0.04 along c). The first transition at that point whose mean Kane energy is 1 eV or more lies 2.20 eV higher.", "Some polarisation reaches 1 per μm at 2.57 eV, and at 2.77 eV all of them do, a spread of 0.20 eV. By axis, it is first reached at 2.59 eV along a, 2.57 eV along b and 2.77 eV along c.", "Up to 9 eV, the mean ε₂, smoothed by 0.1 eV, has peaks of 6.9 at 3.4 eV and 8.0 at 5.8 eV.", "The mean index rises by 0.2784 from 656 to 486 nm, for an Abbe number of 5.6, which doesn't count, since the crystal absorbs at or near those wavelengths.", "Sunlight (AM1.5G) offers 7.3 mA/cm² above the band gap of 2.41 eV, of which a film 500 nm thick on a mirror, with no reflection at its front, absorbs 5.5. With only the radiative loss of a perfect absorber with that gap, a film's efficiency would be 10.6%."]}, "run_times": {"this_property": ["HSE06 single point with band energies (36 atoms, 32 k-points, bands at 1 k-point): 43 s on 32 vCPUs (AMD EPYC).", "r²SCAN single point with independent-particle optics (36 atoms, 32 k-points, 368 bands, k·p interpolation between the k-points): 2.7 min on 4 vCPUs (AMD EPYC).", "r²SCAN single point with independent-particle optics (36 atoms, 32 k-points, 1 k-point for the optics, 148 empty bands): 54 s on 4 vCPUs (AMD EPYC).", "Together these used 37 vCPU-minutes."]}}